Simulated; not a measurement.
{"formula": "YCuSe2", "space_group": "C2/m", "property": "surface energy and band edges", "of": {"face": "(0 0 1)", "termination": "Se, with Y at 0.32 Å beneath it as cut"}, "method": {"name": "r²SCAN on a slab, with HSE06 for the band edges that are marked so", "program": "dft", "known_error": "In our tests on ten faces, ionisation energies were on average 0.4 eV off in HSE06 and 0.8 in r²SCAN, and up to 1.1 and 1.7 too low (MgO), and seven faces' affinities 0.3 and 0.4 eV off on average, and up to 0.9 and 1.2; the surface energy is untested."}, "notes": ["The cut breaks 6.8 Y–Se (2.89 Å) bonds per nm², for the two new faces together.", "The slab is bare and stoichiometric. A learned potential (PET-OMat) chose its cut and starting positions, from which r²SCAN relaxed it, with its middle held. A reconstruction may have been missed.", "The remaining notes are on the crystal's structure and ground state.", "r²SCAN puts Cu's and Ag's filled d levels too high, so such a compound's gap is typically 0.6 to 1.1 eV too narrow, and can close."], "values": {"surface_energy_J_per_m2": 0.34, "ionisation_energy_eV": 4.63, "electron_affinity_eV": 3.23, "ionisation_energy_hse06_eV": 5.08, "electron_affinity_hse06_eV": 3.11, "gap_at_face_eV": 1.41, "tensile_surface_stress_averaged_over_directions_N_per_m": 0.4, "outer_atoms_move_out_from_slab_middle_A": {"Se": 0.01}}, "structure": {"cell": {"a": 14.556, "b": 4.07, "c": 7.088, "beta": 117.98}, "sites": [["Y", "4i", 0.2496, 0, 0.255], ["Cu", "4i", 0.0642, 0, 0.4056], ["Se", "4i", 0.1267, 0, 0.7954], ["Se", "4i", 0.3805, 0, 0.7058]], "relaxed_in": "r²SCAN", "starting_structure": "a guess, made by putting other elements into another crystal's structure, and relaxing or resizing it with learned potentials", "slab": {"atoms": 24, "thickness_A": 18.8, "surface_cell": {"a": 4.07, "b": 7.56, "gamma": 74.4}}}, "ground_state": {"method": "r²SCAN", "program": "dft", "energy_above_hull_meV_per_atom": 3, "magnetic_order": "none"}, "run_times": {"this_property": ["The learned potential PET-OMat, first guess at the structure, which DFT may not use (8 atoms): 14 s on 4 vCPUs (Intel Xeon).", "The learned potential PET-OMat, screening and relaxations of candidate slabs, 3 runs (at most 128 atoms): from 27 s (1 face) to 2.7 min (15 faces) on 16 vCPUs (AMD EPYC), summing to 3.7 min.", "r²SCAN relaxation in a fixed cell, 6 runs (cell with vacuum): from 11 s (16 atoms, 12 k-points, 4 steps) to 31 s (40 atoms, 8 k-points, 5 steps) on 16 vCPUs, summing to 1.7 min.", "r²SCAN single point, 11 runs: from 11 s (8 atoms, 70 k-points) to 43 s (24 atoms, 10 k-points, cell with vacuum) on 4 vCPUs (AMD EPYC), summing to 3.9 min.", "r²SCAN single point (40 atoms, 10 k-points, cell with vacuum): 20 s on 16 vCPUs (AMD EPYC).", "r²SCAN single point with band energies, 3 runs (cell with vacuum): from 25 s (24 atoms, 15 k-points, bands at 26 k-points) to 49 s (40 atoms, 10 k-points, bands at 24 k-points) on 16 vCPUs, summing to 1.8 min.", "r²SCAN single point with band energies, 2 runs (8 atoms, bands at 1 k-point): 8 s (45 k-points) and 12 s (108 k-points) on 4 vCPUs (AMD EPYC).", "HSE06 single point with band energies (8 atoms, 108 k-points, bands at 2 k-points): 28 s on 16 vCPUs (Intel Xeon).", "HSE06 single point, 3 runs (cell with vacuum): from 21 s (16 atoms, 6 k-points) to 39 s (24 atoms, 3 k-points) on 16 vCPUs, summing to 87 s.", "Together these used 2.8 vCPU-hours.", "These runs were for 3 cuts of its faces together."]}}